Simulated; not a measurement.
{"material": "amorphous Y₈₄Hf₉Ti₇ oxide", "family": "amorphous high-κ oxides", "design": {"base": "Y", "second": "Ti", "second_percent": 7, "third": "Hf", "third_percent": 9, "fourth": null, "fourth_percent": 0, "nitrogen": 0}, "nominal_atomic_percent": {"Hf": 3.49, "O": 61.24, "Ti": 2.71, "Y": 32.56}, "method": "One cell of this glass, which learned potentials quenched from the melt and DFT then relaxed. One cell's values scatter about the glass's. Springs kept the hot anions from pairing. So fast a quench leaves more disorder than a real glass has, and the composition may really crystallise or unmix. VASP then calculated the cells in r²SCAN+rVV10 at one k-point, without spin. A cell counts as relaxed if no force is over 0.15 eV/Å. A learned potential proposes how the ions follow a strain or a field, and directions in which it slides are pinned. That can leave one cell's modulus a fifth too high. The moduli are Voigt's averages, an upper bound. Neighbours are counted within 1.32 times the cation's usual distance to its three nearest anions, and their means are over the cations. The mean bond length averages each kind of bond's median. The formation energy is from the elements' crystals and molecules, whose runs had their own cutoff and k-meshes, with no correction. The electrons' responses are plain r²SCAN's. The spectrum is of independent electrons on a finer mesh, with the empty bands raised by HSE06's shift. Tauc's line is fitted where α is 30,000 to 200,000 per cm, and no gap is given where it ends well below the cells' lowest transitions. The index is at 633 nm, from ε∞ in a finite field, with that spectrum's dispersion.", "check_against_measurements": {"summary": "Against measurements on dense films and bulk glasses of oxides and oxynitrides, this method's mean error, and its root-mean-square error in a change, were: density 1% low and 5% (45 cases); Young's modulus 18% low and 21% (29 cases); index 1% high and 3% (34 cases); dielectric constant κ 3% low and 37% (76 cases); Tauc gap 13% low and 23% (31 cases, and 1 with no value). Over amorphous materials of all sorts, they were 1% high and 2% for 50 bond lengths, and 1% high and 13% for 53 coordination numbers. No formation energy or thermal conductivity was compared.", "properties": {"density": {"bar": "met", "least_change_taken_as_resolved": "12%"}, "Young's modulus": {"bar": "missed, with an error in a change of 21% (23% among films), against a bar of 11% and 64% for predicting no change", "least_change_taken_as_resolved": "26%"}, "refractive index": {"bar": "missed, with an error in a change of 4.1% among films, against a bar of 3.5% and 19% for predicting no change", "least_change_taken_as_resolved": "7%"}, "dielectric constant κ": {"bar": "missed, with an error in a change of 37% (45% among films), against a bar of 15% and 90% for predicting no change", "least_change_taken_as_resolved": "57%"}, "Tauc gap": {"bar": "missed, with an error in a change of 23%, against a bar of 9% and 39% for predicting no change", "least_change_taken_as_resolved": "26%"}, "mean bond length": {"bar": "missed, with an error in a change of 2.7% among films, against a bar of 2% and 22% for predicting no change", "least_change_taken_as_resolved": "4%"}, "mean coordination number": {"bar": "missed, with an error in a change of 13% (15% among films), against a bar of 10% and 69% for predicting no change", "least_change_taken_as_resolved": "17%"}}}, "atoms_in_the_cell": {"Hf": 4, "O": 62, "Ti": 3, "Y": 32}, "density_g_per_cm3": 5.61, "youngs_modulus_gpa": 130.927, "mean_coordination": 6.308, "mean_bond_length_angstrom": 2.263, "formation_energy_ev_per_atom": -3.799, "static_dielectric_constant": 19.077, "refractive_index": 2.036, "tauc_gap_ev": 4.421, "bulk_modulus_gpa": 111.422, "shear_modulus_gpa": 50.196, "electronic_dielectric_constant": 4.021, "hse06_gap_between_levels_at_gamma_ev": 4.32, "failures": [], "structure_from_the_learned_potential": {"cubic_cell_side_angstrom": 11.167, "positions_angstrom": {"Hf": [[7.198, 10.485, 6.864], [5.491, 0.953, 4.265], [4.536, 9.596, 9.645], [2.018, 9.196, 0.871]], "O": [[4.817, 3.137, 10.961], [7.173, 9.123, 5.253], [7.191, 1.786, 0.454], [9.452, 1.522, 1.946], [7.549, 5.288, 4.672], [4.757, 4.72, 2.43], [9.113, 9.639, 2.621], [6.429, 9.383, 1.991], [6.466, 5.841, 9.851], [6.722, 2.654, 4.007], [0.517, 8.165, 11.092], [3.396, 8.25, 10.838], [2.396, 7.755, 2.345], [9.615, 6.057, 7.247], [9.55, 10.32, 0.085], [0.977, 5.611, 7.64], [4.583, 1.786, 2.469], [10.629, 10.81, 8.242], [0.001, 8.077, 8.469], [10.347, 8.487, 5.744], [3.588, 1.736, 4.899], [1.985, 0.129, 6.723], [10.632, 6.107, 4.823], [0.121, 1.053, 4.368], [1.634, 3.822, 5.144], [4.619, 4.631, 5.24], [3.949, 6.642, 8.214], [4.287, 7.562, 4.865], [1.746, 7.545, 6.168], [6.158, 0.922, 6.173], [10.758, 1.943, 10.304], [9.052, 7.7, 11.165], [4.349, 10.42, 4.488], [7.988, 8.603, 7.705], [1.772, 10.901, 10.972], [10.495, 4.388, 1.591], [2.032, 4.753, 2.548], [2.764, 9.442, 8.552], [8.708, 3.338, 6.882], [4.813, 0.212, 10.335], [8.938, 0.275, 6.106], [0.408, 9.819, 1.993], [7.718, 4.85, 1.362], [5.298, 9.567, 7.684], [1.916, 5.537, 10.596], [1.657, 1.746, 1.963], [9.786, 3.533, 4.188], [1.593, 9.662, 4.636], [10.462, 7.207, 2.224], [3.274, 10.437, 1.904], [6.918, 5.899, 7.049], [10.099, 4.758, 9.951], [5.143, 7.085, 1.857], [8.215, 2.85, 9.493], [0.292, 2.573, 7.511], [2.408, 2.027, 9.604], [6.16, 8.58, 10.188], [3.013, 3.993, 7.841], [7.724, 7.363, 3.293], [7.722, 0.114, 8.682], [7.236, 0.12, 3.474], [5.929, 3.386, 8.139]], "Ti": [[11.149, 7.137, 6.943], [10.119, 8.774, 1.254], [7.546, 9.184, 3.434]], "Y": [[4.572, 4.536, 9.259], [1.022, 3.727, 9.287], [1.467, 0.171, 8.882], [8.207, 4.844, 8.613], [6.089, 7.428, 8.238], [6.889, 7.053, 0.521], [0.705, 7.778, 3.966], [6.637, 3.736, 6.011], [2.377, 2.323, 6.62], [9.468, 1.601, 8.191], [6.141, 3.254, 1.704], [8.934, 1.52, 4.184], [0.474, 3.275, 3.077], [4.363, 8.846, 2.945], [7.807, 11.116, 1.264], [10.922, 6.062, 0.251], [10.616, 4.25, 6.124], [3.245, 5.975, 1.317], [2.253, 0.288, 3.668], [9.149, 3.164, 0.261], [9.102, 5.427, 3.106], [11.077, 10.609, 5.939], [5.678, 6.122, 3.892], [3.29, 9.331, 6.225], [3.492, 3.554, 3.683], [2.983, 5.691, 6.382], [3.396, 1.394, 0.447], [11.156, 0.641, 0.859], [2.031, 7.382, 9.205], [9.396, 9.245, 9.257], [8.352, 7.161, 5.8], [6.327, 1.753, 9.557]]}}, "structure_relaxed_by_dft": {"cubic_cell_side_angstrom": 11.159, "positions_angstrom": {"Hf": [[7.185, 10.476, 6.863], [5.481, 0.96, 4.262], [4.538, 9.588, 9.635], [2.032, 9.195, 0.873]], "O": [[4.822, 3.138, 10.951], [7.176, 9.127, 5.248], [7.185, 1.782, 0.447], [9.443, 1.528, 1.945], [7.546, 5.279, 4.67], [4.74, 4.707, 2.412], [9.124, 9.645, 2.627], [6.451, 9.355, 1.964], [6.459, 5.849, 9.847], [6.719, 2.646, 3.997], [0.53, 8.163, 11.092], [3.401, 8.24, 10.829], [2.403, 7.76, 2.342], [9.594, 6.05, 7.239], [9.553, 10.32, 0.095], [0.963, 5.585, 7.618], [4.589, 1.78, 2.468], [10.627, 10.791, 8.234], [11.135, 8.054, 8.477], [10.337, 8.466, 5.738], [3.581, 1.738, 4.885], [1.989, 0.122, 6.712], [10.634, 6.084, 4.804], [0.117, 1.042, 4.369], [1.629, 3.821, 5.141], [4.61, 4.619, 5.228], [3.941, 6.638, 8.208], [4.288, 7.558, 4.851], [1.75, 7.55, 6.211], [6.156, 0.938, 6.179], [10.761, 1.938, 10.3], [9.06, 7.696, 11.153], [4.349, 10.417, 4.491], [7.97, 8.597, 7.691], [1.772, 10.9, 10.971], [10.486, 4.388, 1.577], [2.013, 4.79, 2.554], [2.76, 9.44, 8.552], [8.701, 3.324, 6.879], [4.811, 0.209, 10.333], [8.929, 0.259, 6.109], [0.423, 9.822, 1.998], [7.711, 4.853, 1.36], [5.297, 9.572, 7.676], [1.912, 5.536, 10.578], [1.663, 1.763, 1.98], [9.769, 3.526, 4.184], [1.592, 9.635, 4.634], [10.452, 7.203, 2.224], [3.283, 10.441, 1.903], [6.896, 5.895, 7.036], [10.095, 4.746, 9.924], [5.135, 7.077, 1.858], [8.204, 2.843, 9.486], [0.292, 2.558, 7.506], [2.415, 2.032, 9.606], [6.172, 8.587, 10.185], [3.01, 3.987, 7.835], [7.714, 7.359, 3.289], [7.721, 0.099, 8.685], [7.215, 0.109, 3.458], [5.939, 3.406, 8.141]], "Ti": [[11.129, 7.127, 6.946], [10.134, 8.778, 1.253], [7.558, 9.186, 3.429]], "Y": [[4.565, 4.54, 9.258], [1.023, 3.732, 9.281], [1.466, 0.184, 8.882], [8.187, 4.834, 8.608], [6.077, 7.418, 8.241], [6.897, 7.075, 0.541], [0.713, 7.747, 3.956], [6.633, 3.726, 6.008], [2.376, 2.317, 6.61], [9.461, 1.595, 8.187], [6.14, 3.248, 1.703], [8.931, 1.509, 4.185], [0.463, 3.291, 3.077], [4.378, 8.849, 2.943], [7.792, 11.1, 1.252], [10.901, 6.067, 0.237], [10.607, 4.247, 6.126], [3.245, 5.981, 1.301], [2.24, 0.278, 3.673], [9.142, 3.161, 0.258], [9.097, 5.427, 3.105], [11.066, 10.584, 5.944], [5.671, 6.101, 3.883], [3.287, 9.317, 6.224], [3.473, 3.552, 3.666], [2.971, 5.676, 6.378], [3.399, 1.391, 0.453], [11.153, 0.646, 0.874], [2.02, 7.387, 9.184], [9.368, 9.248, 9.255], [8.333, 7.164, 5.795], [6.317, 1.752, 9.55]]}}, "run_times": ["melt and quench on the learned potential PET-MAD-S 1.6 (with VASP's single points, to correct its pressure), 6 runs (98 to 101 atoms): 6,590 to 10,818 s each on 4 vCPUs (AMD EPYC).", "r²SCAN+rVV10 relaxation in VASP, 6 runs (98 to 101 atoms): 513 to 760 s each on 16 vCPUs (AMD EPYC).", "r²SCAN response to a field in VASP, 4 runs (98 to 101 atoms): 2,272 to 2,781 s each on 16 vCPUs (AMD EPYC).", "r²SCAN+rVV10 force constants in VASP, 4 runs (98 to 101 atoms): 528 to 868 s each on 16 vCPUs (AMD EPYC, Intel Xeon).", "r²SCAN+rVV10 elastic constants in VASP, 6 runs (98 to 101 atoms): 1,281 to 1,964 s each on 16 vCPUs (AMD EPYC, Intel Xeon).", "HSE06 levels in VASP, 4 runs (98 to 101 atoms): 434 to 842 s each on 16 vCPUs (AMD EPYC, Intel Xeon).", "r²SCAN optical spectrum in VASP, 4 runs (98 to 101 atoms): 1,070 to 1,776 s each on 16 vCPUs (AMD EPYC)."]}